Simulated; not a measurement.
{"step": "CHC* → C2* + H*", "face": "TaSi₂(10-12)", "about": "Part of a network of reactions for the thermal atomic layer deposition of TaSi2 on itself. The slab was cut from the crystal at rev-vdW-DF2's lattice (a = 4.800, c = 6.586 Å), and is 7.6 Å thick, with its lowest 52% of atoms held and Si outermost. In rev-vdW-DF2 it had the lowest surface energy of 24 endings of 6 low-index faces that aren't polar, each in its smallest cell, at chemical potentials midway between those of the film's equilibria with its two neighbouring solids. In rev-vdW-DF2's tests of this slab with Cl, CO and an adatom, a finer k-mesh than the energies' moved an energy of adsorption by up to 0.009 eV (0.6%), a wider cell (where the site was the same) by 0.01 eV (0.7%), and more held layers by 0.06 eV (3.8%), where the percentages are of those energies' mean size.", "method": "Plane-wave PAW DFT in our DFT code. rev-vdW-DF2 made the structures and vibrations, from starts that learned potentials proposed, and r²SCAN+rVV10, optB88-vdW and RPBE are single points on those structures. optB88-vdW is close kin to rev-vdW-DF2, so their agreement shows little, and RPBE has no dispersion, so it binds large fragments too weakly. A star marks what is adsorbed. Each fragment is alone in its cell on a clean face, where a film that grows is crowded and rough. Energies are electronic, with no zero-point energy unless they say so. The slab is Ta27Si60, with its lowest 45 atoms held, in a cell of 1.53 nm² by 22.5 Å, with a dipole correction. Its k-mesh is 2×2 shifted for structures and 3×3 shifted for energies, which are extrapolated from a Gaussian smearing of 0.2 eV. Each energy had a search for lower electronic states. rev-vdW-DF2's also tested for a magnet, and the other methods have spin only where it found one. Wavenumbers are with the slab held still, so by the reduced mass the stretch of a bond to one of its atoms is too low, by up to about half where that atom is much the lighter. Reactants and products are each at their lowest found, and apart, from runs that aren't among those timed here. Atoms count as bonded within 1.22 times the sum of their covalent radii plus 0.1 Å, and hollows of different stacking aren't told apart.", "search": "The learned potential PET-MAD began 18 scans and 40 guesses with the bonds half made, and refined the lowest, which it also tried at 24 other places. Another learned potential climbed from 32 copies of the lowest tops. DFT tried 3 of the lowest paths, and a lower one may exist. Moves between sites and conformers are taken to be faster than the step. One calculator jumped between all these structures, which is the likely cause of any warning on its trajectory's energy.", "known_errors": ["Against 15 barriers of small molecules on Ru, Rh, Ir and NiAl, derived from measurements (three are those of functionals that match molecular beams, one of them RPBE), the mean absolute error was 0.41 eV (46% of the mean size) in rev-vdW-DF2, 0.50 (55%) in r²SCAN+rVV10, 0.35 (39%) in optB88-vdW and 0.16 (18%) in RPBE. On average rev-vdW-DF2 put the 7 from the gas 0.56 eV (77%) too low, the 5 splittings on the surface 0.29 eV (31%) too low and the 3 recombinations 0.28 eV (22%) too high. In rev-vdW-DF2, 29 differences between them of over 0.2 eV (0.87 on average) were 58% off, and 86% had the right sign. So rev-vdW-DF2 missed our pass mark (0.2 eV and 25%, with differences under 50% off and 85% right in sign). RPBE met it. Trends between faces are barely tested. No measured case had a halogen, a precursor or a large ligand, or was on Mo or a silicide.", "A random 162 steps were searched again on PET-MAD alone, about three times as hard and from another seed. In rev-vdW-DF2 its top was over 0.1 eV lower (about 14% of a typical barrier) in 24, and that much higher in 11. Only 10 of the lower ones were converged saddles that lead to the products, and those were at most 0.5 eV lower.", "As a test of the program alone, VASP made r²SCAN+rVV10 single points on the same structures for 1099 steps of smaller fragments without spin. Its barriers differed from our DFT code's by a mean 0.004 eV (0.6% of their mean size), and by at most 0.03."], "outcome": "The top is a saddle that was converged on DFT's forces, with a negative curvature along its mode. DFT relaxations from its two sides gave the structures before and after it. Those could stop at 0.05 eV/Å, so either may be a shelf and no true minimum.", "top_above_the_reactants_eV": {"rev-vdW-DF2": 1.71, "r²SCAN+rVV10": 1.86, "optB88-vdW": 1.75, "RPBE": 1.79, "range": "0.15 eV, 8% of their mean size (0.15 eV without RPBE)"}, "reaction_energy_eV": {"rev-vdW-DF2": 0.79, "r²SCAN+rVV10": 0.9, "optB88-vdW": 0.81, "RPBE": 0.87, "range": "0.11 eV, 13% of their mean size (0.11 eV without RPBE)", "signs": "agree"}, "rates": {"about": "By transition-state theory, at kT/h over the highest in free energy of the top and the two sides, with no tunnelling, diffusion or count of equivalent paths. Where two fragments meet, a constant is per site, and is to be multiplied by both coverages. The adsorbate's atoms vibrate harmonically on a rigid slab, with imaginary modes and those under 50 cm⁻¹ raised to that, which understates the entropy of what is loosely bound.", "°C": [200, 300, 400], "forward": {"rev-vdW-DF2_zero_point_change_to_the_top_eV": -0.19, "rev-vdW-DF2_prefactor_over_the_top_at_300_°C_per_s": "1.2e+13", "log10_rate_constant_per_s": {"rev-vdW-DF2": [-3.2, -0.3, 1.8], "r²SCAN+rVV10": [-4.8, -1.6, 0.7], "optB88-vdW": [-3.6, -0.6, 1.5], "RPBE": [-4.0, -1.0, 1.2], "range": [1.6, 1.3, 1.1], "range_without_RPBE": [1.6, 1.3, 1.1]}}, "backward": {"rev-vdW-DF2_zero_point_change_to_the_top_eV": -0.04, "rev-vdW-DF2_prefactor_over_the_top_at_300_°C_per_s": "9.8e+12", "log10_rate_constant_per_s": {"rev-vdW-DF2": [3.6, 5.3, 6.5], "r²SCAN+rVV10": [3.2, 5.0, 6.2], "optB88-vdW": [3.5, 5.2, 6.4], "RPBE": [3.6, 5.3, 6.5], "range": [0.4, 0.3, 0.3], "range_without_RPBE": [0.4, 0.3, 0.3]}}}, "in_rev-vdW-DF2": {"apart": {"CHC*": "C to 2 Si and 1 Ta; C to 1 Si and 1 Ta", "C2*": "C to 1 Si and 2 Ta; C to 2 Si and 1 Ta", "H*": "H to 1 Si and 1 Ta"}, "along_the_path": {"before": {"eV_against_the_top_on_the_structures_mesh": -1.71, "parting_C2–H3_Å": 1.1, "bonded": "C to 2 Si and 1 Ta; C to 1 Si and 1 Ta"}, "top": {"eV_against_the_top_on_the_structures_mesh": 0.0, "parting_C2–H3_Å": 1.59, "bonded": "C to 2 Si and 1 Ta; C to 1 Si and 1 Ta; H to 1 Ta"}, "after": {"eV_against_the_top_on_the_structures_mesh": -0.52, "parting_C2–H3_Å": 2.54, "bonded": "C to 2 Si and 1 Ta; C to 1 Si and 1 Ta; H to 2 Ta"}}, "at_the_top": {"bonds_to_the_slab_Å": {"C1–Si(s)": [1.9, 1.92], "C1–Ta(s)": [2.37], "C2–Si(s)": [1.85], "C2–Ta(s)": [2.21], "H3–Ta(s)": [1.97]}, "own_bonds_Å": {"C1–C2": 1.37}, "bader_charge_e": -2.51, "bader_charges_e": {"C1": -1.37, "C2": -0.94, "H3": -0.2}, "work_function_eV": {"clean": 4.94, "with_it": 4.86}, "d_band_centre_of_the_bonded_atoms_when_clean_eV": 0.57, "largest_move_of_a_slab_atom_Å": 0.47, "wavenumbers_cm-1": "1080i 344 411 485 554 586 668 1173 1319", "structure_Å": "C1 0.00 0.00 0.32; C2 1.16 -0.73 0.32; H3 2.50 0.03 -0.05; Ta(s) 1.34 0.32 -1.61; Si(s) -1.45 -0.87 -0.59; Si(s) -0.24 1.88 0.11; Si(s) 2.13 -2.22 -0.18"}}, "run_times": ["a search for a fragment's poses with the learned potential PET-MAD (90 atoms): 147 s on 16 vCPUs (AMD EPYC).", "a search for a step's saddles with the learned potential PET-MAD (90 atoms): 458 s on 16 vCPUs (AMD EPYC).", "rev-vdW-DF2 search for a saddle and its ends in our DFT code, with the learned potential PET-MAD choosing the steps (90 atoms): 1,805 s on 16 vCPUs (Intel Xeon).", "rev-vdW-DF2 relaxation of a slab in our DFT code (87 atoms): 36 s on 16 vCPUs (AMD EPYC).", "rev-vdW-DF2 single point on a slab in our DFT code, with a search for lower electronic states, 3 runs (87 to 90 atoms): 24 to 1,151 s each on 16 vCPUs (AMD EPYC, Intel Xeon).", "r²SCAN+rVV10 single point on a slab in our DFT code, with a search for lower electronic states, 2 runs (87 to 90 atoms): 109 to 194 s each on 16 vCPUs (AMD EPYC).", "optB88-vdW single point on a slab in our DFT code, with a search for lower electronic states, 2 runs (87 to 90 atoms): 45 to 90 s each on 16 vCPUs (AMD EPYC).", "RPBE single point on a slab in our DFT code, with a search for lower electronic states, 2 runs (87 to 90 atoms): 39 to 190 s each on 16 vCPUs (AMD EPYC, Intel Xeon).", "searches for saddles and their ends with a learned potential, and not DFT (90 atoms): 5 s on one shared H100.", "rev-vdW-DF2 force constants of an adsorbate by finite differences in our DFT code (90 atoms): 1,234 s on 16 vCPUs (Intel Xeon)."]}